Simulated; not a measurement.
{"formula": "V2Te2O9", "space_group": "Fdd2", "property": "band gap", "method": {"name": "HSE06, without phonons or spin–orbit coupling, but for the values that name the coupling", "program": "dft", "known_error": "In our tests on 25 oxides of early transition metals to which it gave 2 to 4 eV, HSE06 missed the measured gap, mostly an edge of absorption, by 0.4 eV on average, and was usually too wide."}, "notes": ["The change that spin–orbit coupling makes to the gap is from HSE06 made self-consistent with it.", "Coordinates of k are in the reciprocal axes of the conventional cell."], "structure": {"cell": {"a": 6.82, "b": 28.246, "c": 7.191}, "sites": [["V", "16b", 0.0518, 0.1594, 0], ["Te", "16b", 0.0668, 0.2024, 0.4535], ["O", "8a", 0, 0, 0.1203], ["O", "16b", 0.0036, 0.0961, 0.2053], ["O", "16b", 0.0221, 0.3055, 0.7089], ["O", "16b", 0.035, 0.108, 0.8248], ["O", "16b", 0.1053, 0.2022, 0.8634]], "relaxed_in": "r²SCAN", "starting_structure": "a measured one from the Crystallography Open Database"}, "values": {"band_gap_eV": 3.59, "gap_type": "direct", "valence_top_at": "zone-boundary point k = (0.5, 0.5, 0.5)", "conduction_bottom_at": "zone-boundary point k = (0.5, 0.5, 0.5)", "least_direct_gap_eV": 3.59, "band_gap_with_spin_orbit_eV": 3.59, "least_direct_gap_with_spin_orbit_eV": 3.59}, "measured": ["The measured optical gap is about 2 eV, from the cutoff near 620 nm, at an unstated temperature, by optical transmission, on a single crystal, taken here to be of the form with space group Fdd2 (Zhang et al., Crystal Research and Technology, 2012).", "A measured optical gap includes the effect of vibrations, which usually narrow it, by as much as 1 eV in the widest gaps. The exciton's binding lowers it too, and only some calculations include that. It can lie above a calculated one where the gap is indirect or forbidden, or where it is read from a Tauc plot, which depends on the kind of transition that is assumed.", "Measured: band gap 2.0 eV (single crystal, absorption edge).", "Measured: optical gap 2.0 eV (roughly, from the cutoff near 620 nm, at an unstated temperature, by optical transmission, on a single crystal)."], "ground_state": {"method": "r²SCAN", "program": "dft", "energy_above_hull_meV_per_atom": 0, "band_gap_eV": 2.53, "band_gap_with_spin_orbit_eV": 2.53, "magnetic_order": "none"}, "run_times": {"this_property": ["HSE06 single point with band energies, 2 runs (26 atoms): 53 s (15 k-points, bands at 2 k-points) and 55 s (25 k-points, bands at 4 k-points) on 16 vCPUs (AMD EPYC).", "HSE06+SOC single point with band energies (26 atoms, 15 k-points, bands at 2 k-points): 3.5 min on 32 vCPUs (AMD EPYC).", "Together these used 2.4 vCPU-hours."]}}